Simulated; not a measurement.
{"formula": "Y2IrO6", "space_group": "P2_1/c", "property": "electronic permittivity and Born charges", "method": {"name": "HSE06 perturbation theory, with the ions held, on the structure from r²SCAN, in its magnetic order", "program": "dft", "known_error": "In our tests of HSE06 on 15 magnetic insulators, beside four in which it gave no value or didn't finish, the electronic permittivity was typically 6% from the measured one, and no crystal's mean error was much over 10%, except in two compounds of Eu, whose values were 20 and 51% too high, but no tested crystal had a moment on a 4d or 5d metal."}, "notes": ["The indices and the reflectance, at normal incidence, hold well below the gap and above the vibrations, and the polarisability is by Clausius and Mossotti's relation. A single permittivity is a mean over directions, and the single index and the reflectance follow from the mean electronic permittivity. The principal indices are listed lowest first, and the birefringence is their spread.", "Tensors have x along a and y in the plane of a and b, and a Born tensor is that of the atom at its site's listed position, with a row for each direction of the field. An element's sites are numbered in the structure's order.", "The structure's stability wasn't tested in HSE06.", "The values leave out spin–orbit coupling.", "The remaining notes are on the crystal's structure and ground state.", "The magnetic orders were compared without spin–orbit coupling, which is strong on Ir, and can change which is lowest.", "r²SCAN can choose the wrong magnetic order, or give one to a crystal that really has none."], "caution": "Some of these results are doubtful; see the notes after them.", "structure": {"cell": {"a": 5.304, "b": 5.824, "c": 8.869, "beta": 121.13}, "sites": [["Y", "4e", 0.2963, 0.0884, 0.7573], ["Ir", "2a", 0, 0, 0], ["O", "4e", 0.0809, 0.0678, 0.2321], ["O", "4e", 0.2326, 0.7229, 0.0841], ["O", "4e", 0.3506, 0.1664, 0.0524]], "relaxed_in": "r²SCAN", "starting_structure": "a calculated one from the Alexandria database"}, "values": {"electronic_permittivity": 5.13, "refractive_index": 2.26, "principal_refractive_indices": [2.223, 2.276, 2.292], "birefringence": 0.068, "reflectance_below_the_gap": 0.15, "electronic_polarisability_Å3_per_formula_unit": 16.2, "electronic_permittivity_tensor": [[5.09, 0, 0.15], [0, 5.18, 0], [0.15, 0, 5.1]], "born_charges_e": [{"site": "Y", "mean": 3.97, "tensor": [[4.03, 0.06, 0.48], [-0.45, 4.21, -0.33], [-0.09, -0.96, 3.67]]}, {"site": "Ir", "mean": 6.43, "tensor": [[6.73, -0.42, -0.23], [-0.74, 6.2, 0.3], [0.76, -0.51, 6.35]]}, {"site": "O1", "mean": -2.36, "tensor": [[-2.3, -0.28, 0.85], [-0.34, -2.05, -0.71], [0.83, -0.71, -2.72]]}, {"site": "O2", "mean": -2.51, "tensor": [[-2.0, 0.57, -0.77], [0.55, -3.45, 1.16], [-0.67, 1.12, -2.06]]}, {"site": "O3", "mean": -2.32, "tensor": [[-3.1, -0.18, -0.44], [-0.34, -1.81, -0.51], [-0.45, -0.15, -2.06]]}]}, "ground_state": {"method": "r²SCAN", "program": "dft", "energy_above_hull_meV_per_atom": 38, "magnetic_order": "antiferromagnetic"}, "notes_on_the_results": {"notes": ["Where the gap without exact exchange is narrow or closed, as it is here, HSE06's electronic permittivity can be far off.", "The remaining notes are on the crystal's structure and ground state.", "Without a U, the gap in r²SCAN of a compound with moments on an open d shell can be several times too narrow."]}, "run_times": {"this_property": ["HSE06 single point (18 atoms, 36 k-points, spin-polarised): 48 s on 16 vCPUs (AMD EPYC).", "HSE06 DFPT permittivity and Born charges with their ground state (18 atoms, 36 k-points, spin-polarised): 25 min on 32 vCPUs (AMD EPYC).", "Together these used 14 vCPU-hours."]}}